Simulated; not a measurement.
{"formula": "Ba3InHf2O9", "space_group": "P-3m1", "property": "electric field gradients and quadrupole couplings", "method": {"name": "r²SCAN", "program": "dft", "known_error": "In our tests on 74 crystals, none a known magnet or with a U, 83 quadrupole couplings lay typically 10% from the measured ones, but small ones can be far off, and in four salts with nearly degenerate d orbitals Fe's Mössbauer splittings were mostly 1.6 to 3 times too large."}, "notes": ["The gradients are for atoms at rest. Vzz is the tensor's principal value of largest size. A coupling is the size of eQVzz/h, for the isotope's tabulated quadrupole moment Q (Stone, IAEA, INDC(NDS)-0833, 2021). A site's number counts its element's sites in the structure's order.", "Spin–orbit coupling is left out, which can move the gradients at and beside In and Hf. In our tests it moved some heavy elements' by next to nothing, and Bi's in Bi₂Se₃ by over half.", "The gradients are those of the magnetic state, whose order, uneven filling of the orbitals or slight distortion can give a site a gradient or an asymmetry that the structure's symmetry forbids. Where it makes a site's atoms differ, the largest is given. An NQR line leaves out the hyperfine field of that order, which would split it.", "The remaining notes are on the crystal's structure and ground state.", "r²SCAN can give a metal moments that are too large, or that the real one lacks, and can choose the wrong order."], "caution": "Some of these results are doubtful; see the notes after them.", "structure": {"cell": {"a": 5.94, "c": 7.296}, "sites": [["Ba", "1a", 0, 0, 0], ["Ba", "2d", "1/3", "2/3", 0.3387], ["In", "1b", 0, 0, 0.5], ["Hf", "2d", "1/3", "2/3", 0.8348], ["O", "3e", 0.5, 0, 0], ["O", "6i", 0.1701, 0.8299, 0.6719]], "relaxed_in": "r²SCAN", "starting_structure": "a calculated one from the Alexandria database"}, "values": {"sites": {"Ba1": {"Vzz_1e21_V_per_m2": -0.33, "asymmetry": 0.0, "isotope": "137Ba", "quadrupole_coupling_size_MHz": 1.86, "highest_NQR_line_MHz": 0.928}, "Ba2": {"Vzz_1e21_V_per_m2": 0.3, "asymmetry": 0.0, "isotope": "137Ba", "quadrupole_coupling_size_MHz": 1.73, "highest_NQR_line_MHz": 0.864}, "In": {"Vzz_1e21_V_per_m2": -0.48, "asymmetry": 0.0, "Vzz_axis": "along c", "isotope": "115In", "quadrupole_coupling_size_MHz": 8.88, "highest_NQR_line_MHz": 1.48}, "Hf": {"Vzz_1e21_V_per_m2": 0.07, "asymmetry": 0.0, "isotope": "177Hf", "quadrupole_coupling_size_MHz": 5.93, "highest_NQR_line_MHz": 1.27}, "O1": {"Vzz_1e21_V_per_m2": -0.83, "asymmetry": 0.44, "isotope": "17O", "quadrupole_coupling_size_MHz": 0.512, "highest_NQR_line_MHz": 0.148}, "O2": {"Vzz_1e21_V_per_m2": 1.52, "asymmetry": 0.13, "isotope": "17O", "quadrupole_coupling_size_MHz": 0.94, "highest_NQR_line_MHz": 0.281}}}, "ground_state": {"method": "r²SCAN", "program": "dft", "energy_above_hull_meV_per_atom": 45, "magnetic_order": "ferromagnetic", "kind_of_order_is_decided_in_this_method": false}, "notes_on_the_results": {"notes": ["By Löwdin's projections, In's p orbital along the axis of Vzz holds 0.43 electrons, and the two across it 0.43 each on average. These counts move charge from anions to cations, so they compare only between sites with like neighbours, and to about 0.03 electron. In our tests an imbalance of under 0.2 electron followed the gradient poorly.", "At Ba1, Ba2, Hf, O1 and O2, a coarser mesh of k-points may change the gradient by up to a quarter, or by 0.04 × 10²¹ V/m² where it is small.", "The remaining notes are on the crystal's structure and ground state.", "The magnetic order is undecided, since the lowest states are too close to rank with confidence.", "The ground state's Fermi level lies about 0.2 eV below a gap of about 5.0 eV, with 1 hole between them for every 15 atoms. The crystal's carriers and moments are those of holes in its anions' p bands. A functional without exact exchange spreads such holes too far, and so can a hybrid on the same symmetric structure. A real crystal would probably trap them, on single anions or in bonds between two, and not be a magnetic metal."]}, "run_times": {"this_property": ["r²SCAN single point with electric field gradients, 2 runs (15 atoms, spin-polarised): 28 s (525 k-points) and 54 s (972 k-points) on 16 vCPUs (AMD EPYC).", "r²SCAN single point (15 atoms, 525 k-points, spin-polarised): 42 s on 16 vCPUs (AMD EPYC).", "Together these used 33 vCPU-minutes."]}}